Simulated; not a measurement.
{"formula": "Ni4Zn3Ga", "space_group": "Pmma", "property": "relaxed structure and formation energy", "method": {"name": "r²SCAN", "program": "dft", "known_error": "On alloys and other crystals with few anions or none in our tests, it missed measured formation enthalpies by 0.05 eV per atom and volumes by 1.5% on average. Its competing phases and elements may have used any of our builds. Put on one zero, their energies agreed within 0.13 meV per atom in nine of ten, but about one magnetic run in fifty ended in another state."}, "notes": ["A learned potential took the relaxation's first steps, and DFT finished it. No distortion of lower symmetry was looked for, except any that an order of spins or orbitals brings, so the crystal may be unstable against one.", "The hull is built from a list of measured and predicted phases of these elements, in the same method. Most of those were relaxed by a learned potential and then loosely by DFT, which in a few left the potential's cell as it was.", "In our tests the cohesive energies of 22 transition metals missed by 0.4 eV per atom on average, and a compound carries its elements' errors in proportion.", "The states at the Fermi level are averaged over about 0.1 eV.", "A label such as Ni1 counts that element's sites, in the structure's order.", "The formation energy is relative to ferromagnetic fcc Ni, hcp Zn and α-Ga."], "values": {"formation_energy_eV_per_atom": -0.293, "energy_above_hull_meV_per_atom": 6, "cohesive_energy_eV_per_atom": 3.53, "band_gap_eV": 0.0, "states_at_fermi_level_per_eV_per_atom": 0.34, "unenhanced_sommerfeld_coefficient_mJ_per_K2_per_mol_of_atoms": 0.81, "density_g_per_cm3": 8.92, "volume_Å3_per_atom": 11.66, "magnetic_order": "none", "dimensions_of_bonding": 3, "is_polar": false, "nearest_neighbours_Å": {"Ni–Zn": 2.45, "Ni–Ga": 2.48}, "neighbours": {"Ni1": "6 Zn (2 at 2.48 and 4 at 2.49 Å), 2 Ga at 2.48 Å and 4 Ni (1 at 2.66, 1 at 2.71 and 2 at 2.73 Å) [cuboctahedron]", "Ni2": "6 Zn at 2.45 to 2.52 Å, 2 Ga at 2.48 Å and 4 Ni (1 at 2.66, 1 at 2.71 and 2 at 2.73 Å) [anticuboctahedron]", "Zn1": "8 Ni (4 at 2.49 and 4 at 2.50 Å), 2 Ga at 2.68 Å and 2 Zn at 2.75 Å", "Zn2": "8 Ni (2 at 2.47, 4 at 2.49 and 2 at 2.52 Å) and 4 Zn (2 at 2.68 and 2 at 2.75 Å)", "Zn3": "8 Ni (2 at 2.45, 4 at 2.48 and 2 at 2.51 Å), 2 Zn at 2.68 Å and 2 Ga at 2.75 Å", "Ga": "8 Ni at 2.48 Å and 4 Zn (2 at 2.68 and 2 at 2.75 Å)"}, "lowest_mixture_of_other_formulas": [{"formula": "Ni6Zn5Ga", "space_group": "P2/m", "share_of_atoms": 0.876, "formation_energy_eV_per_atom": -0.286, "structure_is_from": "Alexandria"}, {"formula": "Ni3ZnGa3", "space_group": "Ia-3d", "share_of_atoms": 0.069, "formation_energy_eV_per_atom": -0.393, "structure_is_from": "the Materials Project"}, {"formula": "Ni13Ga9", "space_group": "C2/m", "share_of_atoms": 0.054, "formation_energy_eV_per_atom": -0.376, "structure_is_from": "the Materials Project"}], "energy_above_that_mixture_meV_per_atom": 6}, "structure": {"cell": {"a": 8.287, "b": 5.369, "c": 4.191}, "sites": [["Ni", "4g", 0, 0.2519, 0], ["Ni", "4k", 0.25, 0.2523, 0.4245], ["Zn", "2c", 0, 0, 0.5], ["Zn", "2e", 0.25, 0, 0.9322], ["Zn", "2f", 0.25, 0.5, 0.9327], ["Ga", "2d", 0, 0.5, 0.5]], "relaxed_in": "r²SCAN", "before_relaxation": {"source": "a calculated one from the Alexandria database", "space_group": "Pmma", "cell": {"a": 8.424, "b": 5.412, "c": 4.274}, "sites": [["Ni", "4g", 0, 0.2519, 0], ["Ni", "4k", 0.25, 0.2526, 0.4117], ["Zn", "2c", 0, 0, 0.5], ["Zn", "2e", 0.25, 0, 0.9203], ["Zn", "2f", 0.25, 0.5, 0.9206], ["Ga", "2d", 0, 0.5, 0.5]]}}, "notes_on_the_results": {"notes": ["Another structure of this formula, one from our own calculations in space group Cmcm, lies 5 meV per atom below the crystal. That structure has a formation energy of −0.298 eV per atom and 11.7 Å³ per atom, and is listed with 16 atoms in its primitive cell. On its own mesh of k-points, that structure's gap is zero in r²SCAN.", "The relaxed crystal is itself among the listed phases, one from Alexandria.", "No lower state came from starting with parallel spins."]}, "run_times": {"relaxation_and_ground_state": ["The learned potential PET-OMat, first guess at the structure, which DFT may not use (16 atoms): 14 s on 4 vCPUs (AMD EPYC).", "r²SCAN single point, 5 runs (16 atoms): from 10 s (180 k-points, light settings) to 48 s (480 k-points) on 4 vCPUs, summing to 2.0 min.", "r²SCAN relaxation (16 atoms, 210 k-points, 6 steps): 75 s on 4 vCPUs (Intel Xeon Platinum 8488C).", "r²SCAN single point with band energies (16 atoms, 240 k-points, bands at 230 k-points): 25 s on 16 vCPUs (Intel Xeon).", "Together these used 20 vCPU-minutes."]}}